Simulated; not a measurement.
{"formula": "Ga2SiS", "space_group": "I-42d", "property": "point defect", "of": {"defect": "interstitial H"}, "method": {"name": "r²SCAN supercell at one k-point, searched from several starting structures in PBEsol, corrected for its size, and set against HSE06's band edges", "program": "VASP 6.6.1, with our DFT code for the band edges and the permittivity, and pydefect 0.10.1 for the correction", "known_error": "Hydrogen's levels were 0.07 eV from measured ones on average in eight semiconductors; formation energies were 0.5 eV off for Schottky and Frenkel pairs, nearly all in halides, and a like calculation of neutral oxygen vacancies was 0.8 eV off."}, "notes": ["Charges from +1 to −1 were calculated, in a supercell of 48 atoms whose images lie 10.4 Å apart. There, at one mean-value k-point, away from Γ, VASP relaxed twelve defect structures with PBEsol, and then, with r²SCAN, the best at each charge that the defect held. A relaxation stops, often at its first step in the second functional, once it is predicted to gain under 4 meV more in the first or 8 meV in the second, and that gain is counted. One that runs out of steps may have up to 50 meV left. The size correction (after Kumagai and Oba) uses a static permittivity of 13.5 to 14.8 by axis.", "H₂ is taken as no richer than at 1000 K and 1 bar, and all else is at 0 K. Steam and hydrogen's other gaseous compounds are counted only as solids at 0 K, so in a crystal that hydrogen reduces easily the true formation energy is higher.", "Only its likeliest places were calculated, so a lower one may have been missed. Only the nearest neighbours are listed, so longer bonds may be left out.", "The remaining notes are on the crystal's structure and ground state.", "The gap in r²SCAN is typically 20 to 30% too narrow, by our tests."], "caution": "Some of these results are doubtful; see the notes after them.", "values": {"host_band_gap_eV": 2.12, "stable_charges": [1, -1], "transition_levels": [{"charges": "+1/-1", "above_valence_band_eV": 1.31, "below_conduction_band_eV": 0.81}], "formation_energy_with_fermi_level_at_valence_band_top_eV": {"+1": 0.57, "-1": 3.18}, "formation_energy_with_fermi_level_in_mid_gap_eV": 1.62, "growth_for_these_energies": {"favours_the_defect": "most", "chemical_potentials_from_elements_at_0_K_eV": {"H": -0.71}, "in_equilibrium_with": ["H₂ gas at 1000 K and 1 bar"]}}, "structure": {"cell": {"a": 5.536, "c": 11.236}, "sites": [["Ga", "8d", 0.2392, 0.25, 0.125], ["Si", "4a", 0, 0, 0], ["S", "4b", 0, 0, 0.5]], "relaxed_in": "r²SCAN", "starting_structure": "a calculated one from the Alexandria database"}, "ground_state": {"method": "r²SCAN", "program": "our DFT code", "energy_above_hull_meV_per_atom": 51, "magnetic_order": "none"}, "notes_on_the_results": {"notes": ["Aligned by the mean electrostatic potential, HSE06's valence-band top lies 0.23 eV below r²SCAN's, and its conduction-band bottom 0.19 eV above r²SCAN's, whose gap is 1.70 eV with the supercell's settings. Unless it is said below, a deep level stays put while those edges move, so its depth changes by that edge's shift.", "The level (+1/−1) takes more than one electron at once (negative U), and there the charge 0 lies 0.51 eV higher with its electron self-trapped (and its self-interaction taken out).", "At a charge of +1, it has 1 Si at 1.55 Å and 1 Ga at 1.71 Å. At a charge of −1, it has 2 Ga at 1.70 to 1.89 Å.", "These further numbers aren't settled. The distortion that traps the electron costs 0.56 eV, so that its light would peak at 1.26 eV.", "With the Fermi level at the valence-band top, the formation energy is 2.38 eV at a charge of 0. By these runs that charge is never stable."]}, "run_times": {"this_property": ["Our DFT code, r²SCAN single point (8 atoms, 75 k-points): 6 s on 4 vCPUs (AMD EPYC).", "Our DFT code, HSE06 single point with band energies (8 atoms, 75 k-points, bands at 2 k-points): 42 s on 16 vCPUs (AMD EPYC).", "Our DFT code, r²SCAN single point with band energies (8 atoms, 147 k-points, bands at 4 k-points): 6 s on 4 vCPUs (Intel Xeon 6975P-C).", "Our DFT code, r²SCAN DFPT Γ-point phonons, permittivity and Born charges with their ground state (8 atoms, 5×5×5 k-mesh, 9×9×9 k-mesh for the density and further k-points of its own for the field's response): 46 s on 16 vCPUs (AMD EPYC).", "pydefect, finite-size charge corrections, 15 runs: 2 to 3 s each on 4 vCPUs, summing to 34 s.", "Its runs, timed or not, include those on the perfect crystal, and any on an element, but not those behind its hull of competing phases."]}}